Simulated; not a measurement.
{"formula": "YMo2Ga2", "space_group": "I4/mmm", "property": "Bader charges", "method": {"name": "r²SCAN, with Bader's analysis of the density", "program": "our DFT code", "known_error": "In our tests on over 100 crystals, our DFT code's and VASP's mean charges of an element differed by 0.01 e in the median, and by about 0.3 e at most, in perchlorates, where our DFT code's match a calculation with all the electrons."}, "notes": ["A Bader charge is not an oxidation state: in a salt it's usually smaller, and in an alloy it also counts how the atoms share the space.", "Our own script averages the atoms' charges, and gives any maximum of the density on a bond between two like atoms of a non-metal or metalloid to those atoms.", "Electrons between the atoms, as in an electride, count as an atom's unless the density has a maximum there."], "structure": {"cell": {"a": 3.874, "c": 12.084}, "sites": [["Y", "2a", 0, 0, 0], ["Mo", "4d", 0, 0.5, 0.25], ["Ga", "4e", 0, 0, 0.3982]], "relaxed_in": "r²SCAN", "starting_structure": "a calculated one from the Alexandria database"}, "values": {"mean_charges_e": {"Y": 1.65, "Mo": 0.02, "Ga": -0.85}, "mean_basin_volumes_Å3": {"Y": 15.4, "Mo": 18.6, "Ga": 19.1}}, "ground_state": {"method": "r²SCAN", "program": "our DFT code", "energy_above_hull_meV_per_atom": 107, "magnetic_order": "none"}, "run_times": {"this_property": ["Our DFT code, r²SCAN single point with Bader charges (5 atoms, 972 k-points): 14 s on 4 vCPUs (Intel Xeon)."]}}